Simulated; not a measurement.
{"formula": "K3Tl3MgBr8", "space_group": "R-3m", "property": "band gap", "method": {"name": "HSE06, without phonons or spin–orbit coupling, but for the values that name the coupling", "program": "dft", "known_error": "In our tests on ten halides of Tl or Pb, HSE06 without spin–orbit coupling missed the measured gap by 0.3 eV on average, either way."}, "notes": ["The change that spin–orbit coupling makes to the gap is from HSE06 made self-consistent with it.", "In our tests on five halides of Tl or Pb, HSE06's gap with the coupling was 0.4 to 1.0 eV narrower than the measured one.", "Coordinates of k are in the reciprocal axes of the conventional cell."], "structure": {"cell": {"a": 9.134, "c": 22.757}, "sites": [["K", "9d", 0.5, 0, 0.5], ["Tl", "9e", 0.5, 0, 0], ["Mg", "3b", 0, 0, 0.5], ["Br", "6c", 0, 0, 0.2473], ["Br", "18h", 0.1408, 0.8592, 0.5688]], "relaxed_in": "r²SCAN+rVV10", "starting_structure": "a calculated one from the Alexandria database"}, "values": {"band_gap_eV": 4.3, "gap_type": "direct", "valence_top_at": "zone-boundary point k = (0, 0, 1.5)", "conduction_bottom_at": "zone-boundary point k = (0, 0, 1.5)", "least_direct_gap_eV": 4.3, "band_gap_with_spin_orbit_eV": 4.04, "least_direct_gap_with_spin_orbit_eV": 4.04}, "ground_state": {"method": "r²SCAN+rVV10", "program": "dft", "energy_above_hull_meV_per_atom": 41, "band_gap_eV": 3.82, "band_gap_with_spin_orbit_eV": 3.55, "magnetic_order": "none"}, "run_times": {"this_property": ["HSE06 single point with band energies (15 atoms, 2×2×2 k-mesh, bands at 2 k-points): 18 s on 16 vCPUs (Intel Xeon).", "HSE06 single point (15 atoms, 2×2×2 k-mesh): 18 s on 16 vCPUs (Intel Xeon).", "HSE06+SOC single point (15 atoms, 2×2×2 k-mesh): 52 s on 16 vCPUs (Intel Xeon).", "Together these used 23 vCPU-minutes."]}}